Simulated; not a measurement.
{"title": "On bare monoclinic HfO₂(-111), TaCl₅ converts the oxide: one Hf atom leaves with Cl ligands, and the rest of the reagent stays", "sort": "conversion", "process": "A model of a step in thermal atomic layer etching. Materials and reagents are varied systematically, so this pair needn't be a known or workable etch.", "surface": "bare monoclinic HfO₂(-111). The reacting atom is one of the top Hf atoms, chosen for its low coordination. It starts with 6 O as neighbours.", "notation": "Each energy is that of its equation's right side less the left, so it's negative where energy is released. What isn't in square brackets is a gas.", "series": [{"series": "On oxides, TaCl₅ converts the oxide: a metal atom leaves with Cl ligands, and the rest of the reagent stays", "what_changes": "the surface", "here": "bare monoclinic HfO₂(-111)"}, {"series": "On bare monoclinic HfO₂(-111), a reagent converts the oxide: one Hf atom leaves with Cl ligands, and the rest of the reagent stays", "what_changes": "the reagent", "here": "TaCl₅"}], "method": {"slab": "The slab was cut from the bulk crystal, with 3 trilayers, of which the lowest is held. Its back is bare and relaxed. For this record DFT relaxed all but the 36 held atoms of the slab's 108 (Hf₃₆O₇₂), in a periodic cell of 11.87 by 12.09 Å at 114° (1.31 nm²) that is 27.5 Å high.", "dft": "Plane-wave PAW DFT in our DFT code, with a cutoff of 570 eV (around which the plane waves fade out), the Γ point alone, Gaussian smearing of 0.02 eV and a dipole correction. Each gas is one molecule in a box, at the same cutoff. Structures were converged on r²SCAN+rVV10's own forces, to 0.03 eV/Å unless a doubt says otherwise, by our optimiser, in which a learned potential only chooses the next point. Each energy is then a single point with a search for lower electronic states, magnetic ones included. The values in HSE06-D3(BJ), rev-vdW-DF2, RPBE and ωB97M-V are such single points on r²SCAN+rVV10's structures, and not those methods' own minima or saddles. RPBE has no dispersion term, so can put a state that dispersion binds, as it does a large adsorbed molecule, far too high.", "search": "Each changed surface was searched with the potential PET-MAD-S 1.6, learned from r²SCAN without spin, with D3(BJ) added, in 432 relaxations from random starts, short hot dynamics, ligands placed anew and hops of anions. Only forms in which every ligand is whole and bonded to some metal atom or the new centre, and no other metal atom has moved by over 1.6 Å, were counted. Those counts include a deeper search, from new starts and with more moves of anions, for the surface with 1 Ta in place of its Hf atom, and 1 Cl adsorbed. Molecules' shapes and spins were searched with the learned potential OrbMol-v2. DFT relaxed the lowest one or few of each, and its own lowest is given. A lower form may exist."}, "known_errors": ["This sort of step hasn't been checked against measurements on surfaces.", "A search with twice the effort and another seed led DFT to a form of one of the changed surfaces over 0.1 eV lower in 11 of 46 repeated cases (by up to 1.33 eV). Those repeats were made without any deeper search. On halides, slabs with 1.5 to 2.1 times the atoms changed 12 cases' energies by 0.076 eV on average (2.1% of their mean size), and by at most 0.22. VASP, on the same structures and where it found the same total moments, changed 26 cases' energies by 0.035 eV on average (1.3% of their mean size), and by at most 0.18. A finer k-mesh changed 24 cases' energies by 0.007 eV on average (0.2% of their mean size), and by at most 0.08.", "With two or more ligands on the atom, one search alone can miss a far lower form. ", "Molecules and crystals passed our check of the changes between like cases, against measured or tabulated enthalpies, which include the vibrations that these energies lack. r²SCAN+rVV10's mean errors, with their shares of the enthalpies' mean size, were 0.17 eV (5%) for 19 sublimations of halides, 0.10 eV (9%) for 13 gaseous dimers and adducts, 0.31 eV (33%) for 9 gas reactions that each exchange two to four F for Cl (half of it from InF₃ alone) and 0.33 eV (35%) for 4 reactions that form gaseous acetylacetonates. In the first two groups its values mostly lie above the enthalpies. On r²SCAN+rVV10's structures the four shares were 4, 8, 50 and 52% in HSE06-D3(BJ); 11, 10, 39 and 46% in rev-vdW-DF2; 43, 42, 41 and 53% in RPBE; 4, 5, 35 and 24% in ωB97M-V.", "Energies are electronic ones, extrapolated to no smearing, with no zero-point, thermal or entropy terms and no spin–orbit coupling. They hold for this slab and coverage, and the slab's size wasn't varied for this case.", "These are differences between minima. No barrier was calculated, nor any decomposition of the ligands, and each gas is the one written molecule, though some would condense or form larger ones.", "A conversion counts from the free reagent and the bare surface, so it includes the binding of all that stays. The merely adsorbed reagent may lie far lower, so a negative value doesn't show that the oxide is etched."], "values": [{"quantity": "energy of the conversion", "definition": "[the starting surface] + TaCl₅ → [the surface with 1 Ta in place of its Hf atom, and 1 Cl adsorbed] + HfCl₄", "eV": {"r²SCAN+rVV10": -1.26, "HSE06-D3(BJ)": -1.33, "rev-vdW-DF2": -1.09, "RPBE": -0.82, "ωB97M-V": -1.45}, "agreement": "The 4 methods with dispersion agree on the sign, and span 0.36 eV, or 29% of r²SCAN+rVV10's value. RPBE, without dispersion, has the same sign as r²SCAN+rVV10."}], "states": {"about": "All of these are r²SCAN+rVV10's, unless a key names another method. An atom's number is its place in the cell, and a bonded neighbour is any atom within about 1.3 times the sum of the covalent radii. A slab's gap and edges are those of the whole thin slab at its k-points, surface states and underside included, so they aren't the material's own. Where a molecule has no bound empty level, its LUMO is a state of its box. The dipole is the whole cell's, and is positive where its positive end is on top. Numbers differ from state to state. Positions are those of the reacting atom, its ligands and their bonded neighbours, or of the atoms around a vacancy, with the vacuum along +z.", "each": [{"state": "the starting surface", "formula": "Hf₃₆O₇₂", "bonded_neighbours_Å": {"Hf99": "O106 1.97, O75 1.99, O96 2.11, O78 2.24, O102 2.26, O105 2.26"}, "bonds_that_tie_it_to_the_surface_Å": {"Hf99": [1.97, 1.99, 2.11, 2.24, 2.26, 2.26]}, "bader_charges_e": {"Hf99": 2.69}, "gap_eV": {"r²SCAN+rVV10": 4.56, "HSE06-D3(BJ)": 5.67}, "band_edges_from_the_vacuum_eV": {"r²SCAN+rVV10": {"highest_filled": -6.86, "lowest_empty": -2.3}, "HSE06-D3(BJ)": {"highest_filled": -7.54, "lowest_empty": -1.87}}, "dipole_e_Å": 0.0, "positions_Å": "O75 -0.26 2.71 12.28; O78 -3.05 3.57 12.62; O96 0.09 5.15 13.83; Hf99 -1.19 3.47 13.87; O102 -2.40 1.60 14.22; O105 -2.34 5.36 14.33; O106 0.33 2.60 14.77"}, {"state": "TaCl₅", "formula": "TaCl₅", "bonded_neighbours_Å": {"Ta1": "Cl5 2.27, Cl4 2.27, Cl6 2.27, Cl2 2.32, Cl3 2.32"}, "bader_charges_e": {"Ta1": 2.56, "Cl6": -0.5}}, {"state": "the surface with 1 Ta in place of its Hf atom, and 1 Cl adsorbed", "formula": "Hf₃₅TaO₇₂Cl", "other_starts_relaxed_by_dft_lie_higher_by_eV": [0.03, 0.05, 0.32], "bonded_neighbours_Å": {"Ta108": "O105 1.87, O75 1.87, O96 2.05, O101 2.15, O104 2.15, O78 2.17"}, "bonds_that_tie_it_to_the_surface_Å": {"Ta108": [1.87, 1.87, 2.05, 2.15, 2.15, 2.17]}, "ligands'_bonds_to_metal_atoms_Å": ["Cl: Cl109–Hf90 2.53, Cl109–Hf97 3.12"], "bader_charges_e": {"Ta108": 2.97, "Cl109": -0.72}, "gap_eV": {"r²SCAN+rVV10": 4.09, "HSE06-D3(BJ)": 5.18}, "band_edges_from_the_vacuum_eV": {"r²SCAN+rVV10": {"highest_filled": -7.16, "lowest_empty": -3.07}, "HSE06-D3(BJ)": {"highest_filled": -7.82, "lowest_empty": -2.64}}, "dipole_e_Å": -0.23, "positions_Å": "O75 -0.27 2.87 12.26; O78 -2.97 3.58 12.59; Hf90 1.40 -1.63 13.45; O96 0.12 5.08 13.81; Hf97 4.41 -0.20 13.94; O101 -2.33 1.73 14.18; O104 -2.27 5.25 14.30; O105 0.20 2.61 14.73; Ta108 -1.16 3.49 13.79; Cl109 1.82 -0.47 15.66"}, {"state": "HfCl₄", "formula": "HfCl₄", "bonded_neighbours_Å": {"Hf1": "Cl5 2.30, Cl4 2.30, Cl2 2.30, Cl3 2.30"}, "bader_charges_e": {"Hf1": 2.39, "Cl2": -0.6, "Cl3": -0.6, "Cl4": -0.6, "Cl5": -0.6}, "homo_lumo_gap_eV": {"r²SCAN+rVV10": 5.88, "HSE06-D3(BJ)": 6.82}, "positions_Å": "Hf1 7.74 7.34 7.63; Cl2 6.15 6.39 6.27; Cl3 7.35 9.60 7.80; Cl4 7.63 6.39 9.72; Cl5 9.83 6.98 6.74"}]}, "run_times": ["r²SCAN+rVV10 relaxation in our DFT code, with the learned potential PET-MAD choosing the steps, 5 runs (108 to 109 atoms): 40 to 124 s each on 16 vCPUs (AMD EPYC, Intel Xeon).", "r²SCAN+rVV10 single point in our DFT code, with a search for lower electronic states, 5 runs (108 to 109 atoms): 88 to 478 s each on 16 vCPUs (AMD EPYC, Intel Xeon).", "search for low forms with the learned potential PET-MAD and D3(BJ), 3 runs (109 to 111 atoms): 1,430 to 2,176 s each on 16 vCPUs (AMD EPYC, Intel Xeon).", "search for low forms with the learned potential PET-MAD and D3(BJ), 2 runs (108 to 111 atoms): 1,807 to 2,414 s each on 32 vCPUs (AMD EPYC).", "rev-vdW-DF2 single point in our DFT code, with a search for lower electronic states, 2 runs (108 to 109 atoms): 42 to 64 s each on 16 vCPUs (AMD EPYC).", "RPBE single point in our DFT code, with a search for lower electronic states, 2 runs (108 to 109 atoms): 43 to 61 s each on 16 vCPUs (AMD EPYC).", "HSE06-D3(BJ) single point in our DFT code, with a search for lower electronic states (108 atoms): 19 s on one H200.", "ωB97M-V single point in our DFT code, with a search for lower electronic states (108 atoms): 45 s on one H200.", "search for a molecule's low forms with the learned potential OrbMol-v2, 2 runs (5 to 6 atoms): 9 to 12 s each on 8 vCPUs (Intel Xeon).", "r²SCAN+rVV10 relaxation of a molecule in our DFT code, with the learned potential OrbMol-v2 choosing the steps, 2 runs (5 to 6 atoms): 17 to 29 s each on 16 vCPUs (AMD EPYC).", "r²SCAN+rVV10 single point of a molecule in our DFT code, with a search for lower electronic states, 2 runs (5 to 6 atoms): 41 to 105 s each on 8 vCPUs (AMD EPYC).", "rev-vdW-DF2 single point of a molecule in our DFT code, with a search for lower electronic states, 2 runs (5 to 6 atoms): 23 to 66 s each on 8 vCPUs (AMD EPYC).", "RPBE single point of a molecule in our DFT code, with a search for lower electronic states, 2 runs (5 to 6 atoms): 12 to 36 s each on 8 vCPUs (AMD EPYC).", "HSE06-D3(BJ) single point of a molecule in our DFT code, with a search for lower electronic states (6 atoms): 8 s on one H200.", "ωB97M-V single point of a molecule in our DFT code, with a search for lower electronic states, 2 runs (5 to 6 atoms): 14 to 16 s each on one H200.", "HSE06-D3(BJ) single point in our DFT code, with a search for lower electronic states (109 atoms): 1,010 s on 16 vCPUs (Intel Xeon).", "ωB97M-V single point in our DFT code, with a search for lower electronic states (109 atoms): 2,185 s on 16 vCPUs (AMD EPYC).", "HSE06-D3(BJ) single point of a molecule in our DFT code, with a search for lower electronic states (5 atoms): 12 s on one H100."]}